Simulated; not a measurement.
{"conductor": "Al (fcc)", "boundary": "Σ61 (650)[001] symmetric tilt boundary", "disorientation_deg": 10.4, "series": ["The resistance of grain boundaries in Al (fcc): symmetric tilt about [001]", "The resistance of the Σ61 (650)[001] symmetric tilt boundary in cubic conductors"], "method": "Landauer transmission at zero bias between two semi-infinite perfect crystals, from plane-wave PAW DFT in our DFT code, in r²SCAN, PBEsol and LAK (the meta-GGA of Lebeda, Aschebrock and Kümmel), all on one structure. The junction's potential comes from a slab of 219 atoms, with about 15 Å or more of each crystal, k-points that span 38 Å or more, a Gaussian smearing of 0.1 eV and no search for lower electronic states. Each crystal's potential comes from a bulk run of its own. The plane waves fade out smoothly around 300 eV in r²SCAN, 300 eV in PBEsol and 570 eV in LAK. The conductance per area, G, is averaged over the electrons' energies at 300 K, with the atoms at rest, and is summed over 651 inequivalent k-points in r²SCAN, which the program refined. With G₁ and G₂ the perfect crystals' ballistic conductances, the specific resistance is 1/G − (1/G₁ + 1/G₂)/2, a formula that takes the arriving electrons' directions to be randomised. 1 fΩ m² is 10⁻¹⁵ Ω m². In r²SCAN, PBEsol and LAK we left out the program's second self-consistent run, at 300 K and on refined k-points.", "structure_found_by": "The clean boundary is flat, ordered and at 0 K. 1,091 trials on interatomic potentials, ranked by the learned potential PET-MAD, proposed its forms. r²SCAN relaxed the best in a periodic bicrystal, whose boundaries are about 14 Å apart, and this is the lowest that ended soundly, or the simplest that ties with it. It was then set between two perfect crystals at r²SCAN's lattice, which were held at the offset of that bicrystal's grains, and r²SCAN relaxed the 26 Å between them again, in a slab with about 7 Å or more of each.", "tests": "On 15 ordered grain boundaries in 11 conductors, 25 Å of each crystal in the slab changed the resistance by at most 0.5%. Relaxing a region about 10 Å thicker around each of those boundaries changed its resistance by at most 2%. As a second code, SIESTA with TBtrans repeated 200 of our smaller ordered boundaries in PBEsol, on the same structures and by the same formula. Of those, 95 had a guest, and 183 were drawn at random. It gave no result on 2 more. Our DFT code's whole resistance differed from SIESTA's by a median 1.3%, and by at most 20%.", "lab_check": "This method missed its lab check. As a share of what measured polycrystals show for each boundary crossed, which is itself uncertain by up to twofold, the median resistance of clean coincidence boundaries was about 90% in Al, 20% in Cu and 20% in Ni. Against less certain measurements it was about 50% in Au and 80% in Mo. Aluminium's coherent twin resisted 9 times as much as in its one measurement, in each of two programs. Earlier studies by this method missed too, as real boundaries in bulk metals resisted more than the calculated ones.", "results": {"r²SCAN": {"specific_resistance_fOhm_m2": 0.259, "conductance_per_fOhm_m2": 1.01, "perfect_crystal's_ballistic_conductance_per_fOhm_m2": 1.37, "percent_of_channels_reflected": 26.2, "program's_estimate_of_the_k_sum's_error_in_the_conductance_percent": 0.6}, "PBEsol": {"specific_resistance_fOhm_m2": 0.228, "conductance_per_fOhm_m2": 1.093, "perfect_crystal's_ballistic_conductance_per_fOhm_m2": 1.46, "percent_of_channels_reflected": 24.9, "program's_estimate_of_the_k_sum's_error_in_the_conductance_percent": 0.7}, "LAK": {"specific_resistance_fOhm_m2": 0.262, "conductance_per_fOhm_m2": 0.992, "perfect_crystal's_ballistic_conductance_per_fOhm_m2": 1.34, "percent_of_channels_reflected": 26.0, "program's_estimate_of_the_k_sum's_error_in_the_conductance_percent": 0.6}}, "range_across_methods_as_percent_of_their_mean": 13.5, "resistivity_that_one_such_boundary_across_a_line_every_10_nm_would_add_uOhm_cm": {"r²SCAN": 2.59, "PBEsol": 2.28, "LAK": 2.62}, "copper_calculated_likewise": {"boundary": "Σ61 (650)[001] symmetric tilt boundary", "specific_resistance_fOhm_m2": {"r²SCAN": 0.0509, "PBEsol": 0.0508, "LAK": 0.0529}, "this_boundary's_over_that": {"r²SCAN": 5.1, "PBEsol": 4.5, "LAK": 5.0}}, "the_boundary": {"about": "In r²SCAN, for the clean boundary in the periodic bicrystal. A bond joins atoms within 3.41 Å. An atom is disturbed if its neighbours lie, as a root mean square, over a tenth of the shortest bond from their places in either grain.", "lattice_constants_A": [3.995, 3.995, 3.995], "energy_J_m2": 0.42, "excess_volume_A3_per_A2": 0.24, "repeat's_area_A2": 62.3, "the_boundary's_plane_is": "a mirror", "disturbed_atoms_per_nm2": 9.6, "net_bonds_missing_per_nm2": 4.8, "shortest_distances_A": {"bicrystal": {"Al–Al": 2.54}, "bulk": {"Al–Al": 2.82}}}, "its_electrons": {"method": "r²SCAN", "percent_reflected_at_0.15_eV_below_the_Fermi_level_at_it_and_0.15_eV_above": [23, 26, 26]}, "structure": {"repeat_in_the_plane_A": [[3.9947, 0.0, 0.0], [1.9973, 15.5996, 0.0]], "lower_crystal": {"fills_the_heights_below_A": 1.016, "vectors_A": [[-3.9947, 0.0, 0.0], [1.9973, -15.5996, 0.0], [0.0, 2.813, 0.2557]], "atoms_A": [["Al", 2.996, 7.8, 7.026]]}, "atoms_between_A": [["Al", 2.996, 5.492, 1.152], ["Al", 2.996, 8.297, 1.406], ["Al", 2.996, 11.118, 1.654], ["Al", 2.996, 13.94, 1.919], ["Al", 0.999, 1.149, 2.191], ["Al", 0.999, 3.947, 2.446], ["Al", 0.999, 6.751, 2.688], ["Al", 4.993, 9.567, 2.924], ["Al", 4.993, 12.397, 3.176], ["Al", 4.993, 15.219, 3.457], ["Al", 2.996, 2.421, 3.737], ["Al", 2.996, 5.212, 3.985], ["Al", 2.996, 8.021, 4.204], ["Al", 2.996, 10.848, 4.43], ["Al", 2.996, 13.685, 4.7], ["Al", 0.999, 0.895, 5.01], ["Al", 0.999, 3.681, 5.287], ["Al", 0.999, 6.476, 5.505], ["Al", 4.993, 9.298, 5.703], ["Al", 4.993, 12.14, 5.938], ["Al", 4.993, 14.973, 6.257], ["Al", 2.996, 2.16, 6.582], ["Al", 2.996, 4.941, 6.827], ["Al", 2.996, 7.746, 7.01], ["Al", 2.996, 10.581, 7.195], ["Al", 2.996, 13.439, 7.464], ["Al", 0.999, 0.646, 7.861], ["Al", 0.999, 3.415, 8.161], ["Al", 0.999, 6.198, 8.351], ["Al", 4.993, 9.024, 8.491], ["Al", 4.993, 11.884, 8.68], ["Al", 4.993, 14.74, 9.085], ["Al", 2.996, 1.901, 9.485], ["Al", 2.996, 4.658, 9.712], ["Al", 2.996, 7.471, 9.822], ["Al", 2.996, 10.313, 9.94], ["Al", 2.996, 13.198, 10.175], ["Al", 0.999, 0.396, 10.765], ["Al", 0.999, 3.119, 11.102], ["Al", 0.999, 5.936, 11.198], ["Al", 4.993, 8.772, 11.261], ["Al", 4.993, 11.626, 11.375], ["Al", 4.993, 14.514, 11.938], ["Al", 2.996, 1.569, 12.547], ["Al", 2.996, 4.416, 12.607], ["Al", 2.996, 7.265, 12.64], ["Al", 2.996, 10.087, 12.673], ["Al", 2.996, 12.926, 12.786], ["Al", 0.999, 2.913, 14.052], ["Al", 4.993, 8.653, 14.052], ["Al", 4.993, 11.478, 14.052], ["Al", 0.999, 5.807, 14.052], ["Al", 0.999, -0.059, 14.052], ["Al", 2.996, 12.926, 15.318], ["Al", 2.996, 10.087, 15.43], ["Al", 2.996, 7.265, 15.463], ["Al", 2.996, 4.416, 15.497], ["Al", 2.996, 1.569, 15.557], ["Al", 4.993, 14.514, 16.165], ["Al", 4.993, 11.626, 16.728], ["Al", 4.993, 8.772, 16.842], ["Al", 0.999, 5.936, 16.905], ["Al", 0.999, 3.119, 17.002], ["Al", 0.999, 0.396, 17.338], ["Al", 2.996, 13.198, 17.928], ["Al", 2.996, 10.313, 18.164], ["Al", 2.996, 7.471, 18.281], ["Al", 2.996, 4.658, 18.391], ["Al", 2.996, 1.901, 18.618], ["Al", 4.993, 14.74, 19.019], ["Al", 4.993, 11.884, 19.423], ["Al", 4.993, 9.024, 19.612], ["Al", 0.999, 6.198, 19.752], ["Al", 0.999, 3.415, 19.943], ["Al", 0.999, 0.646, 20.242], ["Al", 2.996, 13.439, 20.639], ["Al", 2.996, 10.581, 20.909], ["Al", 2.996, 7.746, 21.094], ["Al", 2.996, 4.941, 21.276], ["Al", 2.996, 2.16, 21.521], ["Al", 4.993, 14.973, 21.847], ["Al", 4.993, 12.14, 22.165], ["Al", 4.993, 9.298, 22.4], ["Al", 0.999, 6.476, 22.599], ["Al", 0.999, 3.681, 22.816], ["Al", 0.999, 0.895, 23.093], ["Al", 2.996, 13.685, 23.403], ["Al", 2.996, 10.848, 23.674], ["Al", 2.996, 8.021, 23.899], ["Al", 2.996, 5.212, 24.119], ["Al", 2.996, 2.421, 24.367], ["Al", 4.993, 15.219, 24.647], ["Al", 4.993, 12.397, 24.928], ["Al", 4.993, 9.567, 25.18], ["Al", 0.999, 6.751, 25.416], ["Al", 0.999, 3.947, 25.657], ["Al", 0.999, 1.149, 25.912], ["Al", 2.996, 13.94, 26.185], ["Al", 2.996, 11.118, 26.449], ["Al", 2.996, 8.297, 26.697], ["Al", 2.996, 5.492, 26.951]], "upper_crystal": {"fills_the_heights_above_A": 27.087, "vectors_A": [[3.9947, 0.0, 0.0], [-1.9973, 15.5996, 0.0], [0.0, -2.813, 0.2557]], "atoms_A": [["Al", 2.996, 7.8, 21.078]]}}, "run_times": ["r²SCAN relaxation between two leads, in our DFT code (155 atoms): 64 s on 32 vCPUs (AMD EPYC 9755).", "r²SCAN transmission in our DFT code (219 atoms): 1,729 s on 32 vCPUs (AMD EPYC 9755).", "PBEsol transmission in our DFT code (219 atoms): 2,202 s on 32 vCPUs (AMD EPYC 9755).", "LAK transmission in our DFT code (219 atoms): 1,772 s on 32 vCPUs (AMD EPYC)."]}